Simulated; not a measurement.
{"formula": "NaSn2", "space_group": "C2/m", "property": "electric field gradients and quadrupole couplings", "method": {"name": "r²SCAN", "program": "dft", "known_error": "In our tests on 74 crystals, 83 quadrupole couplings of various elements lay typically 10% from the measured ones, and within 25% four times in five, though small ones can be far off."}, "notes": ["The gradients are for atoms at rest. Vzz is the tensor's principal value of largest size. A coupling is the size of eQVzz/h, for the isotope's tabulated quadrupole moment Q (Stone, IAEA, INDC(NDS)-0833, 2021). A site's number counts its element's sites in the structure's order.", "Spin–orbit coupling is left out, which can move the gradients at and beside Sn. In our tests it moved some heavy elements' by next to nothing, and Bi's in Bi₂Se₃ by over half."], "caution": "The crystal's structure or ground state is in some doubt; see the notes after the results.", "values": {"sites": {"Na1": {"Vzz_1e21_V_per_m2": 0.38, "asymmetry": 0.04, "Vzz_axis": "at 56° to its shortest bond (to Sn)", "isotope": "23Na", "quadrupole_coupling_size_MHz": 0.949, "highest_NQR_line_MHz": 0.475}, "Na2": {"Vzz_1e21_V_per_m2": 0.67, "asymmetry": 0.76, "Vzz_axis": "at 86° to its shortest bond (to Sn)", "isotope": "23Na", "quadrupole_coupling_size_MHz": 1.67, "highest_NQR_line_MHz": 0.914}, "Na3": {"Vzz_1e21_V_per_m2": -0.46, "asymmetry": 0.4, "Vzz_axis": "at 25° to its shortest bond (to Sn)", "isotope": "23Na", "quadrupole_coupling_size_MHz": 1.17, "highest_NQR_line_MHz": 0.599}, "Na4": {"Vzz_1e21_V_per_m2": -0.62, "asymmetry": 0.49, "Vzz_axis": "at 28° to its shortest bond (to Sn)", "isotope": "23Na", "quadrupole_coupling_size_MHz": 1.55, "highest_NQR_line_MHz": 0.804}, "Sn1": {"Vzz_1e21_V_per_m2": -15.0, "asymmetry": 0.26}, "Sn2": {"Vzz_1e21_V_per_m2": -14.9, "asymmetry": 0.23}, "Sn3": {"Vzz_1e21_V_per_m2": 3.78, "asymmetry": 0.31}, "Sn4": {"Vzz_1e21_V_per_m2": -10.8, "asymmetry": 0.23}, "Sn5": {"Vzz_1e21_V_per_m2": 4.86, "asymmetry": 0.12}}}, "structure": {"cell": {"a": 13.569, "b": 6.935, "c": 15.448, "beta": 102.61}, "sites": [["Na", "4g", 0, 0.2503, 0], ["Na", "4i", 0.1233, 0, 0.4366], ["Na", "4i", 0.2283, 0, 0.9113], ["Na", "4i", 0.415, 0, 0.583], ["Sn", "4i", 0.1735, 0, 0.1149], ["Sn", "4i", 0.3841, 0, 0.1157], ["Sn", "8j", 0.0448, 0.2136, 0.7468], ["Sn", "8j", 0.1534, 0.2855, 0.6064], ["Sn", "8j", 0.1695, 0.2843, 0.2528]], "relaxed_in": "r²SCAN", "starting_structure": "a measured one from the Crystallography Open Database"}, "ground_state": {"method": "r²SCAN", "program": "dft", "energy_above_hull_meV_per_atom": 12, "magnetic_order": "none"}, "notes_on_the_results": {"notes": ["The remaining notes are on the crystal's structure and ground state.", "The ground state's band edges weren't searched for again with spin–orbit coupling, so its gap with that may be too wide.", "In r²SCAN, a gap as narrow as this crystal's is often half the real one, or less."]}, "run_times": {"this_property": ["r²SCAN single point with electric field gradients (24 atoms, 60 k-points): 23 s on 16 vCPUs (AMD EPYC)."]}}